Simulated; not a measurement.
{"formula": "NiCuP", "space_group": "P4/nmm", "property": "relaxed structure and formation energy", "method": {"name": "r²SCAN", "program": "dft", "known_error": "On compounds other than oxides and halides in our tests, it missed measured formation enthalpies by 0.06 eV per atom and volumes by 1.6% on average. Its competing phases and elements may have used any of our builds. Put on one zero, their energies agreed within 0.13 meV per atom in nine of ten, but about one magnetic run in fifty ended in another state."}, "notes": ["A learned potential took the relaxation's first steps, and DFT finished it. No distortion of lower symmetry was looked for, except any that an order of spins or orbitals brings, so the crystal may be unstable against one.", "The hull is built from a list of measured and predicted phases of these elements, in the same method. Most of those were relaxed by a learned potential and then loosely by DFT, which in a few left the potential's cell as it was.", "In our tests the cohesive energies of 22 transition metals missed by 0.4 eV per atom on average, and a compound carries its elements' errors in proportion.", "The states at the Fermi level are averaged over about 0.1 eV.", "The formation energy is relative to ferromagnetic fcc Ni, fcc Cu and black P (measured enthalpies usually start from red P or else from white P, which lies higher).", "Our list of phases has no other structure of this formula, so none was compared."], "structure": {"origin_choice": 2, "cell": {"a": 3.612, "c": 5.53}, "sites": [["Ni", "2a", 0.75, 0.25, 0], ["Cu", "2c", 0.25, 0.25, 0.3386], ["P", "2c", 0.25, 0.25, 0.748]], "relaxed_in": "r²SCAN", "before_relaxation": {"source": "a calculated one from the Alexandria database", "space_group": "P4/nmm", "origin_choice": 2, "cell": {"a": 3.633, "c": 5.6}, "sites": [["Ni", "2a", 0.75, 0.25, 0], ["Cu", "2c", 0.25, 0.25, 0.3404], ["P", "2c", 0.25, 0.25, 0.7465]]}}, "values": {"formation_energy_eV_per_atom": -0.266, "energy_above_hull_meV_per_atom": 61, "cohesive_energy_eV_per_atom": 4.24, "band_gap_eV": 0.0, "states_at_fermi_level_per_eV_per_atom": 0.6, "unenhanced_sommerfeld_coefficient_mJ_per_K2_per_mol_of_atoms": 1.42, "density_g_per_cm3": 7.05, "volume_Å3_per_atom": 12.03, "magnetic_order": "none", "dimensions_of_bonding": 3, "is_polar": false, "nearest_neighbours_Å": {"Cu–P": 2.26, "Ni–P": 2.28}, "neighbours": {"Ni": "4 P at 2.28 Å, 4 Ni at 2.55 Å and 4 Cu at 2.60 Å [NiP₄ tetrahedron, angles 105 to 112°]", "Cu": "5 P (1 at 2.26 and 4 at 2.60 Å) and 4 Ni at 2.60 Å [1 more P at 3.27 Å]", "P": "5 Cu (1 at 2.26 and 4 at 2.60 Å) and 4 Ni at 2.28 Å"}, "shortest_distances_of_other_pairs_Å": {"Cu–Cu": 3.12}, "lowest_mixture_of_other_formulas": [{"formula": "Ni5P4", "space_group": "P6_3mc", "share_of_atoms": 0.6, "formation_energy_eV_per_atom": -0.504, "structure_is_from": "the Materials Project"}, {"formula": "Cu2P", "space_group": "Fm-3m", "share_of_atoms": 0.2, "formation_energy_eV_per_atom": -0.123, "structure_is_from": "Alexandria"}, {"formula": "Cu", "share_of_atoms": 0.2}], "energy_above_that_mixture_meV_per_atom": 61}, "notes_on_the_results": {"notes": ["Through its 4 P, Ni shares edges with 4 Ni and 4 Cu, and corners with 4 Ni (Ni–P–Ni 105°) and 12 Cu. Through its 5 P, Cu shares edges with 4 Ni and 8 Cu, and corners with 12 Ni and 4 Cu (Cu–P–Cu 159°).", "No lower state came from starting with parallel or opposed spins."]}, "run_times": {"relaxation_and_ground_state": ["The learned potential PET-OMat, first guess at the structure, which DFT may not use (6 atoms): 15 s on 4 vCPUs (Intel Xeon).", "r²SCAN single point, 13 runs: from 5 s (6 atoms, 128 k-points, spin-polarised) to 29 s (12 atoms, 256 k-points, spin-polarised, light settings) on 4 vCPUs (Intel Xeon), summing to 3.1 min.", "r²SCAN relaxation (6 atoms, 500 k-points, 4 steps): 10 s on 4 vCPUs (Intel Xeon).", "r²SCAN relaxation (6 atoms, 1,210 k-points, 6 steps): 11 s on 16 vCPUs (Intel Xeon).", "r²SCAN single point with band energies (6 atoms, 640 k-points, bands at 270 k-points): 14 s on 4 vCPUs (Intel Xeon).", "Together these used 18 vCPU-minutes."]}}